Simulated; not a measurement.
{"formula": "Mg10Zn3Ga3", "space_group": "P-62m", "property": "electric field gradients and quadrupole couplings", "method": {"name": "r²SCAN", "program": "dft", "known_error": "In our tests on 74 crystals, 83 quadrupole couplings of various elements lay typically 10% from the measured ones, and within 25% four times in five, though small ones can be far off."}, "notes": ["The gradients are for atoms at rest. Vzz is the tensor's principal value of largest size. A coupling is the size of eQVzz/h, for the isotope's tabulated quadrupole moment Q (Stone, IAEA, INDC(NDS)-0833, 2021). A site's number counts its element's sites in the structure's order."], "caution": "Some of these results are doubtful; see the notes after them.", "structure": {"cell": {"a": 7.994, "c": 5.662}, "sites": [["Mg", "3f", 0.2454, 0, 0], ["Mg", "3g", 0.7467, 0, 0.5], ["Mg", "4h", "1/3", "2/3", 0.2502], ["Zn", "3f", 0.6, 0, 0], ["Ga", "3g", 0.3928, 0, 0.5]], "relaxed_in": "r²SCAN", "starting_structure": "a calculated one from the Alexandria database"}, "values": {"sites": {"Mg1": {"Vzz_1e21_V_per_m2": -0.89, "asymmetry": 0.48, "isotope": "25Mg", "quadrupole_coupling_size_MHz": 4.29, "highest_NQR_line_MHz": 1.23}, "Mg2": {"Vzz_1e21_V_per_m2": -1.22, "asymmetry": 0.28, "isotope": "25Mg", "quadrupole_coupling_size_MHz": 5.89, "highest_NQR_line_MHz": 1.74}, "Mg3": {"Vzz_1e21_V_per_m2": -0.49, "asymmetry": 0.0, "isotope": "25Mg", "quadrupole_coupling_size_MHz": 2.36, "highest_NQR_line_MHz": 0.709}, "Zn": {"Vzz_1e21_V_per_m2": 2.34, "asymmetry": 0.14, "isotope": "67Zn", "quadrupole_coupling_size_MHz": 6.9, "highest_NQR_line_MHz": 2.06}, "Ga": {"Vzz_1e21_V_per_m2": 5.93, "asymmetry": 0.58, "Vzz_axis": "along c", "isotope": "69Ga", "quadrupole_coupling_size_MHz": 24.5, "highest_NQR_line_MHz": 12.9}}}, "ground_state": {"method": "r²SCAN", "program": "dft", "energy_above_hull_meV_per_atom": 42, "magnetic_order": "none"}, "notes_on_the_results": {"notes": ["By Löwdin's projections, Ga's p orbital along the axis of Vzz holds 1.19 electrons, and the two across it 1.28 each on average. These counts move charge from anions to cations, so they compare only between sites with like neighbours, and to about 0.03 electron. In our tests an imbalance of under 0.2 electron followed the gradient poorly.", "At Mg1, Mg2, Mg3 and Zn, a coarser mesh of k-points may change the gradient by up to a quarter, or by 0.04 × 10²¹ V/m² where it is small."]}, "run_times": {"this_property": ["r²SCAN single point with electric field gradients, 2 runs (16 atoms): 14 s (441 k-points) and 23 s (704 k-points) on 16 vCPUs.", "r²SCAN single point (16 atoms, 441 k-points): 27 s on 16 vCPUs (Intel Xeon).", "Together these used 17 vCPU-minutes."]}}